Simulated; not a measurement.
{"formula": "YMg2Ni", "space_group": "Cmcm", "property": "electric field gradients and quadrupole couplings", "method": {"name": "r²SCAN", "program": "our DFT code", "known_error": "In our tests on 74 crystals, 83 quadrupole couplings of various elements lay typically 10% from the measured ones, and within 25% four times in five, though small ones can be far off."}, "notes": ["The gradients are for atoms at rest. Vzz is the tensor's principal value of largest size. A coupling is the size of eQVzz/h, for the isotope's tabulated quadrupole moment Q (Stone, IAEA, INDC(NDS)-0833, 2021).", "The gradient at Ni is less sure than the known error says. In our repeats of gradients over 0.3 × 10²¹ V/m² that passed our other checks, our DFT code's and VASP's sizes differed by over a quarter at 17 of 48 sites of Ni and 12 of 44 of Ir, against 4% of all others."], "caution": "Some of these results are doubtful; see the notes after them.", "values": {"sites": {"Y": {"Vzz_1e21_V_per_m2": 5.39, "asymmetry": 0.1}, "Mg": {"Vzz_1e21_V_per_m2": -1.01, "asymmetry": 0.52, "Vzz_axis": "at 52° to its shortest bond (to Ni)", "isotope": "25Mg", "quadrupole_coupling_size_MHz": 4.87, "highest_NQR_line_MHz": 1.39}, "Ni": {"Vzz_1e21_V_per_m2": 2.85, "asymmetry": 0.73, "isotope": "61Ni", "quadrupole_coupling_size_MHz": 11.2, "highest_NQR_line_MHz": 6.06}}}, "structure": {"cell": {"a": 4.048, "b": 9.921, "c": 8.233}, "sites": [["Y", "4c", 0, 0.0607, 0.25], ["Mg", "8f", 0, 0.3477, 0.056], ["Ni", "4c", 0, 0.764, 0.25]], "relaxed_in": "r²SCAN", "starting_structure": "a calculated one from the Open Quantum Materials Database"}, "ground_state": {"method": "r²SCAN", "program": "our DFT code", "energy_above_hull_meV_per_atom": 8, "magnetic_order": "none"}, "notes_on_the_results": {"notes": ["At Y and Ni, a coarser mesh of k-points may change the gradient by up to a quarter, or by 0.04 × 10²¹ V/m² where it is small."]}, "run_times": {"this_property": ["Our DFT code, r²SCAN single point with electric field gradients, 2 runs (8 atoms): 11 s (1,152 k-points) and 21 s (2,520 k-points) on 16 vCPUs (AMD EPYC)."]}}